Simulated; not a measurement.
{"film": "amorphous Ga–Zn oxide (Ga:Zn = 1:5)", "defect": "one Cl in place of an O", "series": "Cl atoms in place of O in amorphous Ga–Zn oxide (Ga:Zn = 1:5), from site to site", "method": "Plane-wave PAW DFT in our DFT code, at the one k-point (¼, ¼, ¼) and at the film's own fixed lattice. r²SCAN found the structures, with the middle of a smooth cutoff at 330 eV in the searches and then at 540 eV. HSE06, DD-PBE0 and HISS are single points at those structures, at 510 eV. DD-PBE0 has 1/ε∞ = 0.288 of exact exchange, by the film's calculated ε∞, and HISS is a double range-separated hybrid. An even number of electrons was relaxed without spin, and then tested for a lower magnetic state in r²SCAN, but not in the hybrids. \"HSE06, relaxed\" is no single point, but has each structure converged again in HSE06. At each charge DFT relaxed starting structures about the site. Where a first round of those gave a form of the wanted sort, with an even number of electrons, a learned potential proposed more. The lowest form of that sort was taken, which needn't be the lowest in the cell. Where hops were searched, it then settled, step by step, into any lower minimum that it reaches with its charge kept, either over less than 0.2 eV or, if that minimum is no hop away, by a way no higher than its lowest hop. The film wasn't annealed about it. At +1 it's the ion Cl⁻ at the chosen O's site, or within 2.5 Å of it. At −1, r²SCAN searched for a form that traps two further electrons on metals, of which one lies within 4.2 Å of that site or of the ion. Where there is none, or the level (+1/−1) lies over the conduction edge, it's a shallow donor as far as this search shows, and any such trap is at most metastable. Its starts had the ion at or beside its site, so that form and level are for an ion that has had no time to diffuse away. Parting into a neutral vacancy and a distant ion is often lower, and is estimated apart, where both were calculated. That adds the vacancy's formation energy to that of the added ion that is its cell's lowest in r²SCAN, with no interaction or barrier. Charge 0 wasn't searched, since all three traps of one electron that we tested gave it to the band in a larger cell. A formation energy has the Fermi level at the same method's conduction edge, counts Cl from ½Cl₂ and O from ½O₂ at rest, and has Kumagai and Oba's correction for a charge's images. A level (q/q′) is the Fermi level at which those charges' lowest forms tie. Unless they say otherwise, levels are counted from the same method's conduction edge in the perfect cell, with its atoms at rest, so a positive one is in the band. The valence edge is that cell's highest filled level, and a level under it means that the holes would rather be in the band. Two charges' forms may lie at different places, and what is calculated from both then includes the energy of that move. The edges are from a 2×2×2 mesh through Γ. Electrons that spread over more than a quarter of the atoms are the band's, and give no value. Atoms' charges and spins, lengths and harmonic wavenumbers are r²SCAN's, the last with all but the defect's own atoms held. A free energy adds the ideal gases, those atoms' modes and an O₂'s spin states, less the chosen O's three modes for each O of the film that those atoms include or replace, and no other change in the film's vibrations or edges. To see whether the glass itself had relaxed, each of r²SCAN's forms was undone and relaxed, which can miss a gain. A form one hop away wasn't, and may include one. It's the end of a hop that was recorded, and others may end lower. In, Ga and Zn count as bonded to O, F or N within 2.65, 2.35 and 2.5 Å, and to Cl within 0.35 more. Two anions are bonded within 2.1 Å, or 2.3 with Cl. A metal's count of O leaves out an added O₂. Its bond to O is broken or made if it passes that length by 0.15 Å on both sides. Coordinates are in Å from the middle of the defect's anions, or from the O that has most of a lone hole, as are a form's distances to the chosen site and to other forms. The film's change leaves out any atom that is added or taken out, with its bonds.", "film's_making": "The film is modelled by 7 cubic, periodic and stoichiometric cells of 150 atoms, with no surface and no hydrogen of their own. A learned potential cooled each from a melt, at 30 K/ps from 1,900 to 700 K, at no pressure. Most compositions were cooled more slowly, but those like this one then tend to crystallise. 1 more of this film's cells was dropped for beginning to crystallise. r²SCAN relaxed the cells to zero pressure, though a cube keeps a shear stress of about 1 GPa, and aged them: it put a vacancy (neutral, and +2) or a proton at each O, or a hydride beside each metal atom, relaxed, undid that and relaxed again, and kept any form that was over 0.04 eV lower with no O–O or metal–metal bond. A wider search can still find lower ones. A sputtered or ALD film isn't made so, and its structure may differ.", "known_errors": "At 30 sites of ten such defects in three compositions, r²SCAN's search was repeated with up to twice the starts and other random shakes. Of their 55 forms, 51 kept their energy within 0.05 eV. The other four differed by 0.3 to 0.5 eV (20 to 35% of r²SCAN's mean gap), two each way, so a search can miss a lower form. The two that fell were among the five traps beside F or Cl, so the level (+1/−1) may well be too high, there by 0.15 eV. In cells four times as large, relaxed again in r²SCAN at the lower cutoff and with no new search, 55 formation energies moved by 0.13 eV, and 39 levels by 0.12 (root mean squares; both about 9% of that gap). Those of charged added O, of two holes and of two trapped electrons moved by up to 0.5. At the same structures, 16 r²SCAN levels differed in VASP by 0.04 eV, and 47 formation energies by 0.08 (root mean squares; 3 and 6% of that gap). At 15 sites this defect's formation energy at +1 was higher there, by 0.13 eV (9%) on average, for a reason that we haven't traced. From each method's conduction edge, 27 two-electron levels of added O, and of N, F or Cl in an O's place, lay on average 0.60 eV higher in r²SCAN than in the RPA with G₀W₀'s edge, and 0.42 higher in HSE06 (20 and 14% of G₀W₀'s gap). DD-PBE0's and HISS's differed from the RPA's by 2 and 4% of it (root mean squares).", "lab_check": "No energy or level of this defect in an amorphous film was compared with a measurement, so those and their trends with composition are unchecked. In crystals, the enthalpies of making ZnCl₂, GaCl₃ and InCl₃ from their metals' oxides and Cl₂, with O₂ given off, were compared with measured ones, at 298 K and with r²SCAN's harmonic modes. HSE06's were 0.06 eV off for each Cl (a root mean square; 25% of these small enthalpies), within our bar of 0.2 eV, r²SCAN's 28%, DD-PBE0's 24% and HISS's 9%. HSE06's changes between metals were off by 12% of the measured changes, within our bar of 50%. None has dispersion, which would lower these open crystals, so errors may cancel there. HSE06's gap of amorphous InGaZnO₄ is 21% under measured ones, and DD-PBE0's and HISS's are 8 to 9% over.", "cell": {"atoms": "Ga12 Zn60 O78", "side_Å": 12.46, "film's_density_g/cm³": 5.27}, "site": "cell 4, site 130 (GaZn3), an O that was chosen at random, apart from its cell's others", "that_O_in_the_perfect_film": {"its_metals_(and_how_many_O_each_has)": "Ga at 1.84 Å (4 O), Zn at 1.96 Å (4 O), Zn at 2.06 Å (4 O), Zn at 2.15 Å (4 O)", "Bader_charge_e": -1.3, "electron's_potential_energy_over_the_mean_at_O_eV": -0.46, "atoms_within_3.5_Å_of_it_xyz": "O 0.00 0.00 0.00; Ga -0.89 -1.33 0.89; Zn 0.20 -0.27 -1.93; Zn -0.31 1.96 0.54; Zn 2.04 -0.60 0.27; O 0.46 -1.97 1.94; O 2.50 0.39 -1.36; O -0.35 -1.97 -2.39; O -2.20 2.22 -0.02; O 1.25 2.88 -0.25; O -0.45 1.90 2.50; O 0.44 1.34 -2.86; O -2.28 -1.08 2.09; Ga 1.79 2.08 -1.79; O -1.87 -2.72 0.13; O 2.11 -2.63 -0.37; O 2.72 -0.25 2.05"}, "cell's_gap_eV": {"r²SCAN": 1.33, "HSE06": 2.53, "DD-PBE0": 3.6, "HISS": 3.41, "HSE06, relaxed": 2.57}, "calculated_static_permittivity_in_the_correction": 11.1, "charges": [{"charge": "+1", "starting_structures": "22", "it_is": "a chloride ion", "its_anions": [{"atom": "Cl", "its_metals_(and_how_many_O_each_has)": "Ga at 2.21 Å (3 O), Zn at 2.52 Å (3 O), Zn at 2.85 Å (3 O)", "Bader_charge_e": -0.63}], "from_the_chosen_site_Å": 1.37, "film's_change": {"furthest_move": "Zn by 0.61 Å", "move_over_0.5_Å": "2 Zn and 3 O", "bonds_made": "1 Zn–O"}, "atoms_within_3.5_Å_xyz": "Cl 0.00 0.00 0.00; Ga 0.16 -1.68 1.43; Zn 1.89 -0.58 -1.56; O -0.94 2.59 0.67; Zn 0.87 2.43 1.22; O 1.75 1.15 -2.32; O 1.12 -2.18 -1.95; O -1.12 -1.42 2.71; O 1.83 -1.78 2.09; Zn -2.52 -0.29 2.11; O -0.64 -3.17 0.80; Ga -1.74 2.84 -0.94", "its_own_atoms'_wavenumbers_cm⁻¹": [308, 190, 92], "formation_energy_eV": {"r²SCAN": 1.57, "HSE06": 2.02, "DD-PBE0": 2.45, "HISS": 2.44, "HSE06, relaxed": 2.07}, "of_which_the_images'_correction_in_r²SCAN_eV": 0.11, "to_add_for_a_free_energy_eV": {"against": "1 bar of Cl₂ and 0.2 bar of O₂", "100 °C": -0.06}}, {"charge": "−1", "starting_structures": "43, of which 23 shared their charge with a band, or had no bond to hold it", "it_is": "a chloride ion, with two electrons trapped near it", "its_anions": [{"atom": "Cl", "its_metals_(and_how_many_O_each_has)": "Zn at 2.35 Å (2 O), Zn at 2.41 Å (4 O)", "Bader_charge_e": -0.69}], "trapped_electrons": {"of_the_highest_filled_level": "Ga with 3 O has 18% (and gains 0.74 e), Zn with 2 O has 15% (and gains 0.42 e)", "closest_of_those_metals": "Ga–Zn at 2.44 Å, against 3.20 in the perfect film"}, "from_the_chosen_site_Å": 3.46, "film's_change": {"furthest_move": "Zn by 0.69 Å", "move_over_0.5_Å": "4 Zn and 3 O", "bonds_broken": "2 Zn–O", "bonds_made": "1 Ga–O and 1 Zn–O"}, "atoms_within_3.5_Å_xyz": "Cl 0.00 0.00 0.00; Zn 2.13 -0.34 0.95; Zn -2.32 0.20 0.61; Zn 1.23 -1.98 -1.65; O -1.89 2.15 0.08; O 2.00 -2.18 0.14; O -0.26 -1.38 -2.79; Zn -2.00 -0.32 -2.39; O -2.85 -1.04 -0.83; Ga -0.41 3.04 0.87; Zn -0.88 2.58 -1.75; O 3.11 0.89 -0.24; O 0.26 2.33 2.41; O 0.47 3.39 -0.66; Zn 0.52 0.30 -3.44", "its_own_atoms'_wavenumbers_cm⁻¹": [277, 153, 110], "trapped_electrons'_Kohn–Sham_level_from_the_conduction_edge_eV": {"r²SCAN": -0.88, "HSE06": -1.69, "DD-PBE0": -2.67, "HISS": -2.3, "HSE06, relaxed": -1.7}, "formation_energy_eV": {"r²SCAN": 1.99, "HSE06": 1.92, "DD-PBE0": 1.5, "HISS": 1.86, "HSE06, relaxed": 1.91}, "of_which_the_images'_correction_in_r²SCAN_eV": 0.15, "to_add_for_a_free_energy_eV": {"against": "1 bar of Cl₂ and 0.2 bar of O₂"}}], "between_the_charges'_forms_in_r²SCAN_Å": {"+1 and −1": 2.2}, "levels_from_the_conduction_edge_eV": {"(+1/−1)": {"r²SCAN": 0.21, "HSE06": -0.05, "DD-PBE0": -0.48, "HISS": -0.29, "HSE06, relaxed": -0.08}}, "stablest_of_these_charges_at_the_conduction_edge,_before_any_hop": {"r²SCAN": "+1", "HSE06": "−1", "DD-PBE0": "−1", "HISS": "−1", "HSE06, relaxed": "−1"}, "those_methods_agree_on_it": false, "formation_energy_of_this_site's_bare_vacancy,_before_any_settling_elsewhere,_by_charge_eV": {"+2": {"r²SCAN": 4.73, "HSE06": 5.21, "DD-PBE0": 6.19, "HISS": 6.36, "HSE06, relaxed": 5.28}, "0": {"r²SCAN": 3.65, "HSE06": 3.51, "DD-PBE0": 3.6, "HISS": 3.95, "HSE06, relaxed": 3.53}}, "energy_of_filling_it_from_½Cl₂,_with_electrons_at_the_conduction_edge_eV": {"from charge 0 to +1": {"r²SCAN": -2.08, "HSE06": -1.49, "DD-PBE0": -1.15, "HISS": -1.52, "HSE06, relaxed": -1.46}, "from charge +2 to +1": {"r²SCAN": -3.16, "HSE06": -3.18, "DD-PBE0": -3.74, "HISS": -3.92, "HSE06, relaxed": -3.21}}, "if_it_parts_into_that_vacancy_and_a_distant_ion": {"added_ions_compared_in_this_cell": 1, "formation_energy_of_the_lowest_at_−1_eV": {"r²SCAN": -1.93, "HSE06": -1.85, "DD-PBE0": -2.35, "HISS": -2.33, "HSE06, relaxed": -1.85}, "its_sum_with_the_neutral_vacancy's_eV": {"r²SCAN": 1.72, "HSE06": 1.66, "DD-PBE0": 1.25, "HISS": 1.63, "HSE06, relaxed": 1.68}, "that_sum_over_the_searched_form_at_−1_eV": {"r²SCAN": -0.27, "HSE06": -0.26, "DD-PBE0": -0.25, "HISS": -0.24, "HSE06, relaxed": -0.23}, "level_(+1/−1)_with_that_sum,_from_the_conduction_edge_eV": {"r²SCAN": 0.07, "HSE06": -0.18, "DD-PBE0": -0.6, "HISS": -0.41, "HSE06, relaxed": -0.2}}, "notes": ["At charge −1 the ion lies 3.5 Å from its site, so that form may be better seen as an added ion near a neutral vacancy.", "In r²SCAN it's a shallow donor here, unless the ion can leave its site behind, and this form at −1 is at most metastable."], "note_on_the_runs": "A run of rough relaxations has up to four, with the time of all and the steps of the longest.", "run_times": ["rough r²SCAN relaxations of a search, in our DFT code, 34 runs (150 atoms): 152 to 2,544 s each on 4 vCPUs (AMD EPYC, Intel Xeon).", "relaxations with a learned potential, and not DFT (150 atoms): 4 s on one shared H100.", "r²SCAN relaxation and single point, in our DFT code, 3 runs (150 atoms): 157 to 281 s each on 8 vCPUs (AMD EPYC, Intel Xeon).", "single points in HSE06, DD-PBE0, HISS, with the search for lower states, in our DFT code, 2 runs (150 atoms): 38 to 40 s each on one H100.", "HSE06 relaxation and single point, in our DFT code, 2 runs (150 atoms): 21 to 23 s each on one H100.", "r²SCAN force constants by finite differences, in our DFT code, 3 runs (150 atoms): 161 to 267 s each on 8 vCPUs (AMD EPYC, Intel Xeon).", "the molecule Cl₂ in each method, with its modes, in our DFT code (2 atoms): 319 s on 8 vCPUs (Intel Xeon).", "the molecule O₂ in each method, in our DFT code (2 atoms): 270 s on 8 vCPUs (AMD EPYC).", "rough r²SCAN relaxations of a search, in our DFT code (150 atoms): 7 s on one H200.", "r²SCAN relaxation and single point, in our DFT code (150 atoms): 11 s on one H200.", "single points in HSE06, DD-PBE0, HISS, with the search for lower states, in our DFT code (150 atoms): 37 s on one H200.", "HSE06 relaxation and single point, in our DFT code (150 atoms): 18 s on one H200.", "single points in r²SCAN, HSE06, DD-PBE0, HISS, with the search for lower states, in our DFT code (150 atoms): 104 s on one H200.", "single points in HSE06, with the search for lower states, in our DFT code (150 atoms): 29 s on one H200."]}